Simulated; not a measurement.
{"formula": "Yb4Bi3O12", "space_group": "P1", "property": "electric field gradients and quadrupole couplings", "method": {"name": "r²SCAN", "program": "dft", "known_error": "In our tests on 74 crystals, none a known magnet or with a U, 83 quadrupole couplings lay typically 10% from the measured ones, but small ones can be far off, and in four salts with nearly degenerate d orbitals Fe's Mössbauer splittings were mostly 1.6 to 3 times too large."}, "notes": ["The gradients are for atoms at rest. Vzz is the tensor's principal value of largest size. A coupling is the size of eQVzz/h, for the isotope's tabulated quadrupole moment Q (Stone, IAEA, INDC(NDS)-0833, 2021, and for Bi arXiv:2503.19488). A site's number counts its element's sites in the structure's order. The gradients are calculated with harder PAW data than usual, which can change the gradients at elements other than Bi by about a tenth.", "Spin–orbit coupling is left out, which can move the gradients at and beside Yb and Bi. In our tests it moved some heavy elements' by next to nothing, and Bi's in Bi₂Se₃ by over half.", "The gradients are those of the magnetic state, whose order, uneven filling of the orbitals or slight distortion can give a site a gradient or an asymmetry that the structure's symmetry forbids. Where it makes a site's atoms differ, the largest is given. An NQR line leaves out the hyperfine field of that order, which would split it.", "The remaining notes are on the crystal's structure and ground state.", "r²SCAN binds trivalent Yb too weakly, by about 0.6 eV for each Yb atom beyond its usual error, and divalent YbCl₂ by 0.4, in our tests against measurement. It also puts Yb's filled 4f levels too high, which narrows the gap of a compound of divalent Yb or closes it.", "Beside the open 4f shell of trivalent Ce, Eu or Yb, the gap in r²SCAN usually opens at the 4f levels, and was 4 to 8 times too narrow in our tests on five oxides.", "r²SCAN can choose the wrong magnetic order, or give one to a crystal that really has none."], "caution": "Some of these results are doubtful; see the notes after them.", "values": {"sites": {"Yb1": {"Vzz_1e21_V_per_m2": null}, "Yb2": {"Vzz_1e21_V_per_m2": null}, "Yb3": {"Vzz_1e21_V_per_m2": null}, "Yb4": {"Vzz_1e21_V_per_m2": null}, "Bi1": {"Vzz_1e21_V_per_m2": 13.4, "asymmetry": 0.89, "Vzz_axis": "at 72° to its shortest bond (to O)", "isotope": "209Bi", "quadrupole_coupling_size_MHz": 136, "highest_NQR_line_MHz": 21.2}, "Bi2": {"Vzz_1e21_V_per_m2": -19.0, "asymmetry": 0.21, "Vzz_axis": "towards a neighbouring O", "isotope": "209Bi", "quadrupole_coupling_size_MHz": 194, "highest_NQR_line_MHz": 32.2}, "Bi3": {"Vzz_1e21_V_per_m2": 16.8, "asymmetry": 0.35, "Vzz_axis": "at 55° to its shortest bond (to O)", "isotope": "209Bi", "quadrupole_coupling_size_MHz": 171, "highest_NQR_line_MHz": 28.3}, "O1": {"Vzz_1e21_V_per_m2": 8.48, "asymmetry": 0.11, "isotope": "17O", "quadrupole_coupling_size_MHz": 5.25, "highest_NQR_line_MHz": 1.57}, "O2": {"Vzz_1e21_V_per_m2": 4.66, "asymmetry": 0.1, "isotope": "17O", "quadrupole_coupling_size_MHz": 2.89, "highest_NQR_line_MHz": 0.864}, "O3": {"Vzz_1e21_V_per_m2": 3.17, "asymmetry": 0.27, "isotope": "17O", "quadrupole_coupling_size_MHz": 1.96, "highest_NQR_line_MHz": 0.58}, "O4": {"Vzz_1e21_V_per_m2": 7.73, "asymmetry": 0.34, "isotope": "17O", "quadrupole_coupling_size_MHz": 4.78, "highest_NQR_line_MHz": 1.4}, "O5": {"Vzz_1e21_V_per_m2": 3.03, "asymmetry": 0.96, "isotope": "17O", "quadrupole_coupling_size_MHz": 1.88, "highest_NQR_line_MHz": 0.499}, "O6": {"Vzz_1e21_V_per_m2": 8.59, "asymmetry": 0.22, "isotope": "17O", "quadrupole_coupling_size_MHz": 5.31, "highest_NQR_line_MHz": 1.58}, "O7": {"Vzz_1e21_V_per_m2": 6.31, "asymmetry": 0.68, "isotope": "17O", "quadrupole_coupling_size_MHz": 3.9, "highest_NQR_line_MHz": 1.09}, "O8": {"Vzz_1e21_V_per_m2": 6.52, "asymmetry": 0.74, "isotope": "17O", "quadrupole_coupling_size_MHz": 4.04, "highest_NQR_line_MHz": 1.11}, "O9": {"Vzz_1e21_V_per_m2": 9.12, "asymmetry": 0.11, "isotope": "17O", "quadrupole_coupling_size_MHz": 5.65, "highest_NQR_line_MHz": 1.69}, "O10": {"Vzz_1e21_V_per_m2": 8.22, "asymmetry": 0.79, "isotope": "17O", "quadrupole_coupling_size_MHz": 5.09, "highest_NQR_line_MHz": 1.39}, "O11": {"Vzz_1e21_V_per_m2": 9.0, "asymmetry": 0.13, "isotope": "17O", "quadrupole_coupling_size_MHz": 5.57, "highest_NQR_line_MHz": 1.67}, "O12": {"Vzz_1e21_V_per_m2": 5.34, "asymmetry": 0.19, "isotope": "17O", "quadrupole_coupling_size_MHz": 3.31, "highest_NQR_line_MHz": 0.985}}}, "structure": {"cell": {"a": 6.484, "b": 6.493, "c": 6.548, "alpha": 99.42, "beta": 98.98, "gamma": 99.02}, "sites": [["Yb", "1a", 0, 0, 0], ["Yb", "1a", 0.0876, 0.5559, 0.2513], ["Yb", "1a", 0.3006, 0.1651, 0.5274], ["Yb", "1a", 0.8404, 0.4682, 0.7017], ["Bi", "1a", 0.3738, 0.7178, 0.7819], ["Bi", "1a", 0.5521, 0.2603, 0.0749], ["Bi", "1a", 0.7011, 0.8681, 0.3989], ["O", "1a", 0.0133, 0.9294, 0.3386], ["O", "1a", 0.1042, 0.6804, 0.9622], ["O", "1a", 0.12, 0.4405, 0.56], ["O", "1a", 0.267, 0.2757, 0.2154], ["O", "1a", 0.2676, 0.0513, 0.8199], ["O", "1a", 0.3801, 0.7947, 0.4216], ["O", "1a", 0.5195, 0.4262, 0.8094], ["O", "1a", 0.6345, 0.9215, 0.0834], ["O", "1a", 0.648, 0.1764, 0.4873], ["O", "1a", 0.7433, 0.547, 0.316], ["O", "1a", 0.7873, 0.8083, 0.7025], ["O", "1a", 0.8761, 0.2941, 0.9826]], "relaxed_in": "r²SCAN", "starting_structure": "a guess, made by putting other elements into another crystal's structure, and relaxing or resizing it with learned potentials"}, "ground_state": {"method": "r²SCAN", "program": "dft", "energy_above_hull_meV_per_atom": 14, "magnetic_order": "antiferromagnetic"}, "notes_on_the_results": {"notes": ["In 10²¹ V/m², Vzz comes out as −8.3 (asymmetry 0.57) at Yb1, +11.0 (asymmetry 0.47) at Yb2, −8.98 (asymmetry 0.89) at Yb3 and +12.3 (asymmetry 0.75) at Yb4. That isn't given as a value, since the f shell may be partly filled, and this calculation can't be relied on for which of its orbitals are filled.", "Where the asymmetry is near 1, Vzz's sign and axis say little.", "The remaining notes are on the crystal's structure and ground state.", "The ground state's band edges weren't searched for again with spin–orbit coupling, so its gap with that may be too wide."]}, "run_times": {"this_property": ["r²SCAN single point with electric field gradients, 2 runs (38 atoms, 84 k-points, spin-polarised, 800 eV cutoff): 54 min to 2.1 h each on 16 vCPUs (Intel Xeon).", "r²SCAN single point with electric field gradients, with its SCF unconverged (38 atoms, 84 k-points, spin-polarised, 800 eV cutoff): 97 min on 16 vCPUs (Intel Xeon).", "r²SCAN single point, with its SCF unconverged (38 atoms, 84 k-points, spin-polarised): 23 min on 16 vCPUs (Intel Xeon).", "r²SCAN single point (38 atoms, 84 k-points, spin-polarised): 39 min on 32 vCPUs (Intel Xeon).", "Together these used 101 vCPU-hours."]}}